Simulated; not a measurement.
{"formula": "CsPdCr2O8", "space_group": "P-3", "property": "effective masses", "method": {"name": "r²SCAN without spin–orbit coupling or phonons, as the bare bands' conductivity masses, averaged over each edge's carriers at 300 K", "program": "The DFT code and BoltzTraP2 26.3.1"}, "notes": ["A carrier's mass is the harmonic mean over directions.", "The distance to the next band is the least at one k-point, among the states within 0.1 eV of the edge.", "The masses are averaged over magnetic domains.", "The moments are held in their order, which a real crystal may have lost at 300 K. Another order, even of nearly the same energy, can halve or double a heavy mass.", "Values are capped at 50 mₑ. A heavier mass is only rough, and the interpolation's noise can make it far too light.", "The remaining notes are on the crystal's structure and ground state.", "r²SCAN can choose the wrong magnetic order, or give one to a crystal that really has none."], "caution": "Some of these results are doubtful; see the notes after them.", "structure": {"cell": {"a": 5.157, "c": 8.524}, "sites": [["Cs", "1a", 0, 0, 0], ["Pd", "1b", 0, 0, 0.5], ["Cr", "2d", "1/3", "2/3", 0.2983], ["O", "2d", "1/3", "2/3", 0.11], ["O", "6g", 0.0498, 0.3401, 0.3571]], "relaxed_in": "r²SCAN", "starting_structure": "a calculated one from the Alexandria database"}, "values": {"electron_mass_mₑ": 3.9, "electron_masses_by_direction_mₑ": {"in the ab plane": 2.6, "along c": "over 50"}, "electron_density_of_states_mass_mₑ": 7.0, "effective_density_of_conduction_states_at_300_K_per_cm3": 4.6e+20, "distance_to_the_next_conduction_band_of_its_spin_eV": 0.15, "hole_mass_mₑ": 5.3, "hole_masses_by_direction_mₑ": {"in the ab plane": 3.5, "along c": "over 50"}, "hole_density_of_states_mass_mₑ": 7.8, "effective_density_of_valence_states_at_300_K_per_cm3": 5.5e+20, "distance_to_the_next_valence_band_of_its_spin_eV": 0.83}, "ground_state": {"method": "r²SCAN", "program": "dft", "energy_above_hull_meV_per_atom": 18, "magnetic_order": "antiferromagnetic"}, "notes_on_the_results": {"notes": ["Electrons: 2.58 mₑ in the ab plane and 390 along c, with a harmonic mean of 3.86. Their density-of-states mass, with all bands and valleys, is 6.96 mₑ. At the edge's own wavevector, the next band of its spin lies 0.34 eV higher. Among the states within 0.1 eV of the edge, that vertical distance falls to about 0.15 eV.", "Holes: 3.55 mₑ in the ab plane and 300 along c, with a harmonic mean of 5.30. Their density-of-states mass, with all bands and valleys, is 7.83 mₑ. At the edge's own wavevector, the next band of its spin lies 1.01 eV lower. Among the states within 0.1 eV of the edge, that vertical distance falls to about 0.83 eV.", "The gap of these bands, 0.61 eV, is well under HSE06's, 1.74, so their edges may be other states than the real ones, or have other shapes.", "The magnetic cell is twice as large as the crystal's primitive cell. That folds the bands, so the next band can be the same one, brought from another wavevector.", "The remaining notes are on the crystal's structure and ground state.", "A distortion to a lower symmetry strains the crystal by up to 2.1% and shifts atoms by up to 0.08 Å, which is averaged out in the structure that is given.", "Without a U, the gap in r²SCAN of a compound with moments on an open d shell can be several times too narrow."], "on_the_method": {"known_error": "We have no test on magnets or on bands as narrow as its electrons' and holes', whose masses depend strongly on the functional, and whose real carriers often hop as small polarons."}}, "run_times": {"this_property": ["r²SCAN single point with band energies, 6 runs (24 atoms, 90 k-points, spin-polarised): from 15 s (bands at 14 k-points) to 1.8 min (bands at 320 k-points) on 16 vCPUs, summing to 6.4 min.", "BoltzTraP2, band interpolation and Boltzmann transport (24 atoms, 8 bands, 345 irreducible k-points): 4 s on 4 vCPUs (AMD EPYC).", "Together these used 1.7 vCPU-hours."]}}